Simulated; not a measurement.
{"formula": "La4Fe3Al16", "space_group": "P4/mmm", "property": "Bader charges", "method": {"name": "r²SCAN, with Bader's analysis of the density", "program": "our DFT code", "known_error": "In our tests on over 100 crystals, our DFT code's and VASP's mean charges of an element differed by 0.01 e in the median, and by about 0.3 e at most, in perchlorates, where our DFT code's match a calculation with all the electrons."}, "notes": ["Sites are numbered by element in the order of the structure's list, and are given only where an element's atoms differ by 0.05 e or more.", "A Bader charge is not an oxidation state: in a salt it's usually smaller, and in an alloy it also counts how the atoms share the space.", "Our own script averages the atoms' charges, and gives any maximum of the density on a bond between two like atoms of a non-metal or metalloid to those atoms.", "Electrons between the atoms, as in an electride, count as an atom's unless the density has a maximum there.", "The remaining notes are on the crystal's structure and ground state.", "r²SCAN puts the magnetic metals Cr, Fe and Co too low in energy beside many of their compounds, so one that has been made can seem unstable, most of all where that element is among its competing phases.", "r²SCAN can give a metal moments that are too large, or that the real one lacks, and can choose the wrong order."], "caution": "The crystal's structure or ground state is in some doubt; see the notes after the results.", "values": {"mean_charges_e": {"La": 1.03, "Fe": -2.31, "Al": 0.17}, "charges_of_unlike_sites_e": {"Fe1": -2.04, "Fe2": -2.44, "Al1": -0.14, "Al2": -0.37, "Al3": 0.01, "Al4": 0.47}, "mean_basin_volumes_Å3": {"La": 22.0, "Fe": 25.9, "Al": 17.7}}, "structure": {"cell": {"a": 6.224, "c": 11.561}, "sites": [["La", "4i", 0, 0.5, 0.1922], ["Fe", "1a", 0, 0, 0], ["Fe", "2e", 0, 0.5, 0.5], ["Al", "2g", 0, 0, 0.2201], ["Al", "2h", 0.5, 0.5, 0.1949], ["Al", "4j", 0.2813, 0.2813, 0], ["Al", "8r", 0.248, 0.248, 0.3877]], "relaxed_in": "r²SCAN", "starting_structure": "a guess, made by putting other elements into a known structure and scaling its cell"}, "ground_state": {"method": "r²SCAN", "program": "our DFT code", "energy_above_hull_meV_per_atom": 105, "magnetic_order": "antiferromagnetic"}, "notes_on_the_results": {"notes": ["The remaining notes are on the crystal's structure and ground state.", "In its magnetic order, a distortion shifts atoms by up to 0.01 Å, which is averaged out in the structure that is given."]}, "run_times": {"this_property": ["Our DFT code, r²SCAN single point with Bader charges (46 atoms, 128 k-points, spin-polarised): 2.6 min on 16 vCPUs (AMD EPYC)."]}}